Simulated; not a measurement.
{"formula": "K2RhOs3O12", "space_group": "R-3m", "property": "magnetic ground state among collinear orders", "method": {"name": "r²SCAN", "program": "dft", "known_error": "On oxides and halides that come out as metals without a U in our tests, it told rightly whether a magnet has a net moment or is an antiferromagnet in 25 of 44, and gave moments to 32 of 38 that have no magnetic order. Its competing phases and elements may have used any of our builds. Put on one zero, their energies agreed within 0.13 meV per atom in nine of ten, but about one magnetic run in fifty ended in another state."}, "notes": ["The moments are spins alone, and a site's is that within a sphere whose radius is about 0.4 of its atom's shortest bond.", "The values with spin–orbit coupling rest on a further run, with no atom moved and the spins started along c. All the others leave it out.", "Without a U, r²SCAN can turn an insulating oxide or halide with moments into a metal.", "r²SCAN can give a metal moments that are too large, or that the real one lacks, and can choose the wrong order."], "caution": "Some of these results are doubtful; see the notes after them.", "structure": {"cell": {"a": 7.191, "c": 17.145}, "sites": [["K", "6c", 0, 0, 0.3743], ["Rh", "3a", 0, 0, 0], ["Os", "9d", 0.5, 0, 0.5], ["O", "18h", 0.1271, 0.8729, 0.1862], ["O", "18h", 0.134, 0.866, 0.9376]], "relaxed_in": "r²SCAN", "starting_structure": "a calculated one from the Alexandria database"}, "values": {"magnetic_order": "antiferromagnetic", "kind_of_order_is_decided_in_this_method": false, "net_moment_μB_per_formula_unit": 0.0, "site_moments_μB": {"Os": [0.23, -0.23, 0.0]}, "with_spin_orbit": {"sizes_of_spin_moments_μB": {"Os": {"from": 0.0, "to": 0.23}}}, "without_it_on_the_same_k_points": {"sizes_of_spin_moments_μB": {"Os": {"from": 0.0, "to": 0.19}}}, "list_of_orders": [{"order": "the ground state's order (spins opposed in all of the Os–Os pairs at 3.60 Å)", "energy_meV_per_magnetic_atom": -2.4}, {"order": "no moments", "energy_meV_per_magnetic_atom": 0}]}, "ground_state": {"method": "r²SCAN", "program": "dft", "energy_above_hull_meV_per_atom": 52}, "notes_on_the_results": {"notes": ["By their coarse meshes of k-points, the list's energies can be several meV off.", "The magnetic order is undecided, since the lowest states are too close to rank with confidence. The values are for one of them. Spins are opposed in all of the Os–Os pairs at 3.60 Å. The spins form alternating (110) layers, 3.6 Å apart. The pairs that O bridges at over 140° are Os–O–Os at 3.60 Å (141°), all opposed.", "This is the lowest state found from eight collinear starts. The list's distances and energies, per magnetic atom, are from rougher runs with fewer k-points, on the structure relaxed from parallel spins. With the full k-points, and relaxed only where that promised a gain, this state lies 2.8 meV per magnetic atom below the state without moments. Relaxing this order promised next to no gain, so its structure is the one to which the parallel start relaxed. The atoms that count as magnetic here are 2/3 of the Os."]}}